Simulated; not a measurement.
{"formula": "CaIn2SnBi2", "space_group": "Pmc2_1", "property": "Mössbauer parameters", "of": {"nucleus": "119Sn"}, "method": {"name": "r²SCAN+rVV10", "program": "dft", "known_error": "In our tests its isomer shifts missed 27 measured ones by 0.12 mm/s on average, and its splittings were typically a quarter off, and too large for tin(II)."}, "notes": ["The parameters are for atoms at rest. Velocities are for the γ ray of 23.87 keV. The splitting has the sign of eQVzz, for the excited level's tabulated quadrupole moment Q of −132 mb (Stone, IAEA, INDC(NDS)-0833, 2021).", "The isomer shift is against CaSnO₃ or SnO₂, from the density at the nucleus by a straight line that is fitted to the measured shifts of 27 sites. How well it ranks similar crystals hasn't been tested.", "Spin–orbit coupling is left out, which can move the gradients at and beside In, Sn and Bi. In our tests it moved some heavy elements' by next to nothing, and Bi's in Bi₂Se₃ by over half."], "values": {"sites": {"Sn": {"isomer_shift_mm_per_s": 2.43, "quadrupole_splitting_mm_per_s": 0.89, "Vzz_1e21_V_per_m2": -10.6, "asymmetry": 0.23, "Vzz_axis": "along a"}}}, "structure": {"cell": {"a": 4.584, "b": 11.012, "c": 7.149}, "sites": [["Ca", "2a", 0, 0.0441, 0], ["In", "2a", 0, 0.3584, 0.2155], ["In", "2b", 0.5, 0.4561, 0.4815], ["Sn", "2b", 0.5, 0.1505, 0.7097], ["Bi", "2a", 0, 0.3357, 0.7807], ["Bi", "2b", 0.5, 0.1541, 0.2908]], "relaxed_in": "r²SCAN+rVV10", "starting_structure": "a calculated one from the Alexandria database"}, "ground_state": {"method": "r²SCAN+rVV10", "program": "dft", "energy_above_hull_meV_per_atom": 109, "magnetic_order": "none"}, "notes_on_the_results": {"notes": ["By Löwdin's projections, Sn's valence shell holds 1.57 s and 2.69 p electrons, of which the p orbital along the axis of Vzz holds 1.00 electrons, and the two across it 0.84 each on average. These counts move charge from anions to cations, so they compare only between sites with like neighbours, and to about 0.03 electron. In our tests an imbalance of under 0.2 electron followed the gradient poorly. In a few test crystals an s electron was worth about +3.6 mm/s of shift, and a p electron −0.4."]}, "run_times": {"this_property": ["r²SCAN+rVV10 single point with electric field gradients, 2 runs (12 atoms): 21 s (240 k-points) and 32 s (560 k-points) on 16 vCPUs (AMD EPYC).", "r²SCAN+rVV10 single point (12 atoms, 240 k-points): 26 s on 16 vCPUs (AMD EPYC).", "Together these used 21 vCPU-minutes."]}}